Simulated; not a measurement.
{"property": "hyperfine couplings of a paramagnetic defect, as ESR and ENDOR would see them", "host": "bulk hexagonal BN", "formula": "BN", "defect": "B on a site of N next to Be on a site of B", "symbol": "B_N–Be_B", "charge": 0, "spin_S": "1/2", "method": "Every coupling is calculated by DFT, and not measured, in the plane-wave PAW program VASP 6.6.1 (a patched build), with the tensors as in Szász, Hornos, Marsman and Gali (Phys. Rev. B 88, 075202). Each is under its method's name: the screened hybrid HSE06; DD-PBE0, an unscreened hybrid with a share of 1/ε∞ = 0.262 of exact exchange (with ε∞ from r²SCAN in our DFT code); the meta-GGA r²SCAN; or the GGA PBEsol. With less exact exchange a trapped carrier tends to spread further. The cell has 168 sites, on the measured lattice (Wyckoff, Crystal Structures, volume 1, 1963), with the Γ point alone, a cutoff of 400 eV and the PAW files B, Be_sv and N. The starting structure and the spin came from an earlier search over sites, shapes and spins, in r²SCAN and HSE06 in our DFT code. HSE06 relaxed it at that spin, aiming at forces under 0.05 eV/Å. Each method was then made self-consistent at that one structure and spin, from HSE06's orbitals. The contact term includes VASP's perturbative term for the core's polarisation at B and N, which VASP finds with a GGA's potential in every method. The calculation is scalar-relativistic, with no spin–orbit coupling, and so has no g shift and no orbital term. It has no vibrations either. Nuclear spins, moments and abundances are from EasySpin's table, after Stone (IAEA INDC(NDS)-0658 and 0650).", "lab_check": "For nuclei other than transition-metal guests' own, the method passed its check against 73 measured couplings of 45 centres: HSE06's median error in a coupling's size was 7%, with 65 within 30%. DD-PBE0's was 7%, r²SCAN's 10% and PBEsol's 19%. HSE06's median error in 16 measured quadrupole couplings' sizes was 8%, and 58 of 71 centres had the point group of their source's model. Signs weren't checked, and many of the measured values were read from abstracts or from others' tables. Another 8 measured centres have no finished calculation.", "known_error": "In tests in HSE06 on a few centres, the largest coupling of the atom with the most spin changed by up to 7% in a cell twice as large (5 centres, in SiC, AlN, Si₃N₄ and HfO₂), by up to 3% with a higher cutoff and finer grids (9 centres), and by under 1% when relaxed further (10). In the first two of those tests, weaker couplings changed by up to 11% and 6%. All of those were at the Γ point. For five more centres in smaller cells of InGaZnO₄, In₂O₃ and ZnO, three of them at a mean-value point, the higher cutoff and finer grids changed none by over 4%. In narrower gaps the spin reaches further, and the errors are larger: for Se⁺ in Si, in PBEsol, 512 sites on a mesh changed the nearest Si's coupling by about 20%, and a weaker one by over a factor of two. Each PAW file was tested on a few small radicals or free ions, against all-electron X2C in PySCF in the same functional, with the coupling's operator by our own code. Each isotope below has VASP's error in a for the worst test with s-like spin, and for the worst with pure p or d spin, whose a comes from polarisation alone, where there was such a test. Those errors are percentages of the all-electron HSE06 value, and a positive one lies on the side away from zero. With p or d spin, much of r²SCAN's and PBEsol's difference from HSE06 in a is this error in the core's treatment, so b and the atoms' spins compare the functionals more fairly. The field gradients weren't tested in that way. Quadrupole couplings of B, Zn, Ga, Ge and In may be somewhat off. Searching 61 defects again, with three times the random moves, found a lower state at 7 of their 183 stable charges (4%).", "definitions": "Couplings are for H = S·A·I, with the state's whole spin S, and include the sign of the isotope's magnetic moment. The isotropic part a is the contact term. The axial part b is half of the dipolar principal value of largest size, so an axial tensor has a + 2b along its axis and a − b across it. At g = 2, 28.0 MHz splits a line by 1 mT. Vzz is the electric field gradient's principal value of largest size, and η is |Vxx − Vyy|/|Vzz|. In the methods other than HSE06, b and Vzz are from the principal values whose axes lie nearest to HSE06's. An atom's spin is the net spin, in electrons, of all the space that is nearer to it than to any other atom, so a vacancy's is shared among its neighbours. The parts by angular momentum are those within its PAW sphere, which misses much of a diffuse orbital and can take in some of a neighbour's. Places are in Å from the defect's middle. They and the axes are in the Cartesian frame of the primitive cell below. A small v is a vacancy.", "notes": ["The quadrupole coupling of Be may be somewhat too large, through its PAW file.", "In r²SCAN the a of Be is a little rough. "], "structure_in_HSE06": {"in_words": "One B lies 0.36 Å from a 3-fold site of N, with 2 B at 1.59 Å. One Be lies between the sites, with 3 N at 1.59 to 1.92 Å. A 3-fold site of B is empty, 1.51 Å from the B and 1.04 Å from the Be. Those two atoms are 2.15 Å apart. A host's atom between the sites, with an empty site beside it, has sometimes just swung aside, with its bonds whole.", "atoms_as_element_x_y_z_spin": ["B 0.00 1.04 0.58 0.55", "Be 0.00 -0.62 -0.80 0.09", "N -1.34 -1.14 -0.11 0.00", "N 1.34 -1.14 -0.12 0.00", "B -1.41 1.71 0.31 0.06", "B 1.41 1.71 0.31 0.06", "N 0.00 -0.43 -2.71 0.01"]}, "spin_on_all_atoms_by_element": {"HSE06": {"B": 0.72, "Be": 0.09, "N": 0.19}, "DD-PBE0": {"B": 0.72, "Be": 0.09, "N": 0.19}, "r²SCAN": {"B": 0.7, "Be": 0.08, "N": 0.21}, "PBEsol": {"B": 0.7, "Be": 0.08, "N": 0.22}}, "isotopes": {"¹¹B": {"I": "3/2", "γ/2π_MHz/T": 13.663, "Q_barn": 0.04059, "natural_abundance_percent": 80.1, "tests_on_radicals": {"with s-like spin": {"all_electron_a_in_HSE06_MHz": 375, "VASP's_error_percent": {"HSE06": 1, "r²SCAN": 2, "PBEsol": 4}}, "with pure p spin": {"all_electron_a_in_HSE06_MHz": -22.0, "VASP's_error_percent": {"HSE06": 99, "r²SCAN": -81, "PBEsol": 5}}, "VASP's_error_in_b_in_HSE06_percent": 2}}, "⁹Be": {"I": "3/2", "γ/2π_MHz/T": -5.983, "Q_barn": 0.0529, "natural_abundance_percent": 100.0, "tests_on_radicals": {"with s-like spin": {"all_electron_a_in_HSE06_MHz": -180, "VASP's_error_percent": {"HSE06": 0, "r²SCAN": -8, "PBEsol": 1}}, "VASP's_error_in_b_in_HSE06_percent": -4}}, "¹⁴N": {"I": "1", "γ/2π_MHz/T": 3.078, "Q_barn": 0.02044, "natural_abundance_percent": 99.632, "tests_on_radicals": {"with s-like spin": {"all_electron_a_in_HSE06_MHz": 127, "VASP's_error_percent": {"HSE06": 2, "r²SCAN": 13, "PBEsol": 5}}, "with pure p spin": {"all_electron_a_in_HSE06_MHz": 26.2, "VASP's_error_percent": {"HSE06": 6, "r²SCAN": 67, "PBEsol": 22}}, "VASP's_error_in_b_in_HSE06_percent": 3}}}, "about_the_shells": "No symmetry was imposed on the runs. The approximate point group has those of the crystal's operations that keep the nearby atoms within 0.07 Å (0.2 Å in a flexible network, if its bonds match), and the main spins and their couplings within 15%, in HSE06 or on a mesh if one was run. Spins and tensors are averaged over it, since the supercell and its k-point often have less symmetry than the defect. Where they split like nuclei by more than that, the group found is too low. A shell is the nuclei of one element that lie about as far from the defect's middle and whose principal values match within about 5% of the largest, by symmetry or by chance. Its values are their mean, and its place, neighbours and axis are those of one of them. Only the defect's own atoms, those with the most spin and the most strongly coupled are given, and none that lies nearly as close to the defect's image in the next cell. The values are for one frozen structure, whose spin can be gathered on fewer atoms than ESR finds. A real centre that hops or tunnels between like distortions shows their average, and one on another of the host's sites may differ.", "approximate_point_group": "Cs", "shells": [{"nucleus": "¹¹B", "count": 1, "role": "the defect's own and the one with the most spin in HSE06", "place_Å": "0.00 1.04 0.58", "neighbours": "2 B at 1.59 Å", "spin_on_each_atom": {"HSE06": 0.548, "DD-PBE0": 0.55, "r²SCAN": 0.546, "PBEsol": 0.5}, "spin_in_its_sphere_in_HSE06": {"s": 0.025, "p": 0.261}, "isotropic_a_MHz": {"HSE06": 70.5, "DD-PBE0": 70.3, "r²SCAN": 103, "PBEsol": 70.2}, "core's_part_of_a_in_HSE06_MHz": -43.4, "axial_b_MHz": {"HSE06": 34.4, "DD-PBE0": 34.6, "r²SCAN": 35.2, "PBEsol": 30.5}, "principal_values_in_HSE06_MHz": [139, 36.3, 35.7], "axis_of_b_in_HSE06": "0.00 0.14 0.99", "quadrupole_coupling_eQVzz/h_MHz": {"HSE06": -6.15, "DD-PBE0": -6.16, "r²SCAN": -6.05, "PBEsol": -5.94}, "η_in_HSE06": 0.71}, {"nucleus": "⁹Be", "count": 1, "role": "the defect's own", "place_Å": "0.00 -0.61 -0.80", "from_the_nearest_atom_with_the_most_spin_Å": 2.15, "neighbours": "3 N at 1.59 to 1.92 Å", "spin_on_each_atom": {"HSE06": 0.088, "DD-PBE0": 0.088, "r²SCAN": 0.084, "PBEsol": 0.083}, "spin_in_its_sphere_in_HSE06": {"s": 0.005, "p": 0.029}, "isotropic_a_MHz": {"HSE06": -6.49, "DD-PBE0": -6.4, "r²SCAN": -5.99, "PBEsol": -6.12}, "axial_b_MHz": {"HSE06": -1.63, "DD-PBE0": -1.63, "r²SCAN": -1.6, "PBEsol": -1.52}, "principal_values_in_HSE06_MHz": [-9.75, -4.97, -4.75], "axis_of_b_in_HSE06": "0.00 0.96 0.27", "quadrupole_coupling_eQVzz/h_MHz": {"HSE06": -1.9, "DD-PBE0": -1.91, "r²SCAN": -1.81, "PBEsol": -1.82}, "η_in_HSE06": 0.91}, {"nucleus": "¹¹B", "count": 2, "place_Å": "-1.41 1.71 0.31", "from_the_nearest_atom_with_the_most_spin_Å": 1.59, "neighbours": "2 N at 1.41 to 1.47 Å and 1 B at 1.59 Å", "spin_on_each_atom": {"HSE06": 0.058, "DD-PBE0": 0.058, "r²SCAN": 0.051, "PBEsol": 0.063}, "spin_in_its_sphere_in_HSE06": {"s": -0.004, "p": 0.01}, "isotropic_a_MHz": {"HSE06": -22.6, "DD-PBE0": -22.7, "r²SCAN": -23.9, "PBEsol": -16.4}, "core's_part_of_a_in_HSE06_MHz": -1.93, "axial_b_MHz": {"HSE06": 3.4, "DD-PBE0": 3.39, "r²SCAN": 3.33, "PBEsol": 3.35}, "principal_values_in_HSE06_MHz": [-27.0, -24.9, -15.8], "axis_of_b_in_HSE06": "-0.08 0.02 1.00", "quadrupole_coupling_eQVzz/h_MHz": {"HSE06": 4.07, "DD-PBE0": 4.09, "r²SCAN": 4.11, "PBEsol": 3.8}, "η_in_HSE06": 0.31}, {"nucleus": "¹⁴N", "count": 2, "place_Å": "2.62 1.01 0.13", "from_the_nearest_atom_with_the_most_spin_Å": 2.66, "neighbours": "3 B at 1.41 to 1.46 Å", "spin_on_each_atom": {"HSE06": 0.029, "DD-PBE0": 0.029, "r²SCAN": 0.032, "PBEsol": 0.033}, "spin_in_its_sphere_in_HSE06": {"s": 0.001, "p": 0.02}, "isotropic_a_MHz": {"HSE06": 0.84, "DD-PBE0": 0.85, "r²SCAN": 1.83, "PBEsol": 0.14}, "core's_part_of_a_in_HSE06_MHz": -1.63, "axial_b_MHz": {"HSE06": 1.63, "DD-PBE0": 1.62, "r²SCAN": 1.71, "PBEsol": 1.75}, "principal_values_in_HSE06_MHz": [4.1, -1.06, -0.52], "axis_of_b_in_HSE06": "0.15 -0.14 0.98", "quadrupole_coupling_eQVzz/h_MHz": {"HSE06": -0.53, "DD-PBE0": -0.52, "r²SCAN": -0.57, "PBEsol": -0.65}, "η_in_HSE06": 0.98}, {"nucleus": "¹⁴N", "count": 2, "place_Å": "-1.26 1.74 3.58", "from_the_nearest_atom_with_the_most_spin_Å": 3.33, "neighbours": "3 B at 1.44 to 1.45 Å", "spin_on_each_atom": {"HSE06": 0.015, "DD-PBE0": 0.015, "r²SCAN": 0.016, "PBEsol": 0.016}, "spin_in_its_sphere_in_HSE06": {"s": 0.001, "p": 0.009}, "isotropic_a_MHz": {"HSE06": 2.41, "DD-PBE0": 2.41, "r²SCAN": 2.93, "PBEsol": 2.21}, "core's_part_of_a_in_HSE06_MHz": -0.65, "axial_b_MHz": {"HSE06": 0.8, "DD-PBE0": 0.8, "r²SCAN": 0.9, "PBEsol": 0.79}, "principal_values_in_HSE06_MHz": [4.0, 1.63, 1.59], "axis_of_b_in_HSE06": "-0.27 0.15 0.95", "quadrupole_coupling_eQVzz/h_MHz": {"HSE06": -0.09, "DD-PBE0": -0.1, "r²SCAN": -0.03, "PBEsol": 0.15}}, {"nucleus": "¹⁴N", "count": 1, "place_Å": "0.00 -0.43 3.53", "from_the_nearest_atom_with_the_most_spin_Å": 3.3, "neighbours": "3 B at 1.45 Å", "spin_on_each_atom": {"HSE06": 0.013, "DD-PBE0": 0.013, "r²SCAN": 0.014, "PBEsol": 0.014}, "spin_in_its_sphere_in_HSE06": {"s": 0.001, "p": 0.007}, "isotropic_a_MHz": {"HSE06": 2.29, "DD-PBE0": 2.29, "r²SCAN": 2.85, "PBEsol": 2.2}, "core's_part_of_a_in_HSE06_MHz": -0.55, "axial_b_MHz": {"HSE06": 0.68, "DD-PBE0": 0.69, "r²SCAN": 0.78, "PBEsol": 0.7}, "principal_values_in_HSE06_MHz": [3.65, 1.63, 1.59], "axis_of_b_in_HSE06": "0.00 -0.33 0.94", "quadrupole_coupling_eQVzz/h_MHz": {"HSE06": -0.05, "DD-PBE0": -0.06, "r²SCAN": 0.04, "PBEsol": 0.2}}, {"nucleus": "¹⁴N", "count": 1, "place_Å": "0.00 -0.43 -2.71", "from_the_nearest_atom_with_the_most_spin_Å": 3.6, "neighbours": "3 B at 1.49 Å and 1 Be at 1.92 Å", "spin_on_each_atom": {"HSE06": 0.008, "DD-PBE0": 0.008, "r²SCAN": 0.009, "PBEsol": 0.009}, "spin_in_its_sphere_in_HSE06": {"s": 0.001, "p": 0.005}, "isotropic_a_MHz": {"HSE06": 2.36, "DD-PBE0": 2.37, "r²SCAN": 2.82, "PBEsol": 2.2}, "core's_part_of_a_in_HSE06_MHz": -0.39, "axial_b_MHz": {"HSE06": 0.55, "DD-PBE0": 0.56, "r²SCAN": 0.64, "PBEsol": 0.55}, "principal_values_in_HSE06_MHz": [3.46, 1.82, 1.8], "axis_of_b_in_HSE06": "0.00 0.48 0.88", "quadrupole_coupling_eQVzz/h_MHz": {"HSE06": 0.12, "DD-PBE0": 0.11, "r²SCAN": 0.16, "PBEsol": 0.25}, "η_in_HSE06": 0.38}, {"nucleus": "¹⁴N", "count": 2, "place_Å": "1.28 3.17 0.24", "from_the_nearest_atom_with_the_most_spin_Å": 2.51, "neighbours": "3 B at 1.45 to 1.47 Å", "spin_on_each_atom": {"HSE06": 0.016, "DD-PBE0": 0.016, "r²SCAN": 0.017, "PBEsol": 0.017}, "spin_in_its_sphere_in_HSE06": {"p": 0.009}, "isotropic_a_MHz": {"HSE06": 0.05, "DD-PBE0": 0.04, "r²SCAN": 0.7, "PBEsol": -0.15}, "core's_part_of_a_in_HSE06_MHz": -0.76, "axial_b_MHz": {"HSE06": 1.01, "DD-PBE0": 1.01, "r²SCAN": 1.1, "PBEsol": 1.02}, "principal_values_in_HSE06_MHz": [2.07, -1.07, -0.85], "axis_of_b_in_HSE06": "-0.01 -0.13 0.99", "quadrupole_coupling_eQVzz/h_MHz": {"HSE06": 0.25, "DD-PBE0": 0.26, "r²SCAN": 0.22, "PBEsol": 0.2}, "η_in_HSE06": 0.92}], "agreement_between_methods": {"about": "Each is against HSE06. The overlap is 1 − Σ|s − s′|/Σ(|s| + |s′|) over all atoms, and is 1 where their spins are the same. The counts and the mean are over the shells above that have a principal value of 5 MHz or more in HSE06, and the mean is of the changes' sizes, in the principal value whose axis lies nearest to that of HSE06's largest. DD-PBE0 has nearly HSE06's share of exact exchange in this host, so their agreement is little test.", "DD-PBE0": {"overlap_of_the_atoms'_spins": 1.0, "shells_with_the_same_sign_of_a": "3 of 3", "same_strongest_shell": true, "mean_change_in_the_largest_principal_value_percent": 0}, "r²SCAN": {"overlap_of_the_atoms'_spins": 0.98, "shells_with_the_same_sign_of_a": "3 of 3", "same_strongest_shell": true, "mean_change_in_the_largest_principal_value_percent": 11}, "PBEsol": {"overlap_of_the_atoms'_spins": 0.94, "shells_with_the_same_sign_of_a": "3 of 3", "same_strongest_shell": true, "mean_change_in_the_largest_principal_value_percent": 11}}, "host_crystal": {"space_group": "P6_3/mmc", "primitive_cell_Å": ["2.5040 0.0000 0.0000", "-1.2520 2.1685 0.0000", "0.0000 0.0000 6.6610"], "supercell_matrix": [[-2, 3, -1], [-2, 3, 1], [5, 3, -1]], "nearest_image_Å": 12.8}, "run_times": ["a rough start in PBEsol or PBEsol+U, an HSE06 relaxation, and the couplings in HSE06 and then in the three other methods, in VASP (168 atoms): 2,766 s on 16 vCPUs (Intel Xeon)."]}